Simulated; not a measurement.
{"series": "on hydroxylated monoclinic HfO₂(-111), with 2.3 terminal OH and 2.3 bridging OH per nm²: NiL₂ binds at O–H and loses L as HL", "what_changes": "the ligand L", "about": "These values are gathered from the members' own records, and the series may have further members that aren't given here. A pair of members is compared in the methods that have both. The methods disagree on it if two put it in opposite orders, each by more than any stated margin, and it's otherwise too close to tell if one is within that margin. Signs are counted likewise. A percentage is null where the mean size is within the margin. Agreement between methods doesn't show that they're right.", "quantities": [{"quantity": "the barrier from the lowest earlier minimum on the surface to the saddle, in eV", "methods_and_checks": ["Plane-wave PAW DFT on slabs in the DFT code, with no zero-point terms. A learned potential proposed the structures, r²SCAN+rVV10 converged them, and any other method is a single point on those. This sort of step missed our check against measurements. Against 4 measured apparent activation energies, of silanes with silica's OH and of water with Al–CH₃, with zero-point terms added, r²SCAN+rVV10 was off by 0.27 eV on average (31% of their mean size), and too low in 2. On the same structures the error was 0.26 eV (30%) in HSE06-D3(BJ), 0.28 eV (33%) in rev-vdW-DF2, 0.48 eV (56%) in RPBE. Of 5 differences over 0.3 eV between those cases, r²SCAN+rVV10 had the right sign in 3, and was off by 0.45 eV (55%) on average. One reference was measured in supercritical CO₂, and one is our slope through two measured rates. No barrier of a metal precursor, or on a nitride, was checked. As a rough test of energies, one molecule's ligand exchanges in r²SCAN+rVV10 released this share of a whole cycle's measured heat, which includes the film's condensation: 72% for Al₂O₃. RPBE has no dispersion term, so can put a state that dispersion binds, as it does a large adsorbed molecule, far too high. The methods' agreement is therefore also counted without it."], "members": [{"member": "Cp", "note": "Its own record lists a doubt. Its barrier is out of a deeper well, in which a ligand has passed to the surface.", "r²SCAN+rVV10": 1.26, "HSE06-D3(BJ)": 1.39, "rev-vdW-DF2": 1.06, "RPBE": 1.4, "ωB97M-V": 1.53}, {"member": "acac", "note": "Its own record lists a doubt.", "r²SCAN+rVV10": 0.73, "HSE06-D3(BJ)": 0.72, "rev-vdW-DF2": 0.69, "RPBE": 0.7, "ωB97M-V": 0.67}, {"member": "iPr-amd", "note": "No saddle was found, and the barrier is unknown."}], "agreement": {"margin": 0.03, "all methods but RPBE": {"on_each_member's_sign": {"agree": 2, "disagree": 0}, "on_each_pair's_order": {"agree": 1, "disagree": 0}}, "all methods": {"on_each_member's_sign": {"agree": 2, "disagree": 0}, "on_each_pair's_order": {"agree": 1, "disagree": 0}}, "HSE06-D3(BJ) against r²SCAN+rVV10": {"on_each_member's_sign": {"agree": 2, "disagree": 0}, "on_each_pair's_order": {"agree": 1, "disagree": 0}, "mean_difference": 0.06, "mean_absolute_difference_as_percent_of_the_mean_size": 7.0, "mean_absolute_difference_in_changes_between_members_as_percent_of_their_mean_size": 26.4}, "rev-vdW-DF2 against r²SCAN+rVV10": {"on_each_member's_sign": {"agree": 2, "disagree": 0}, "on_each_pair's_order": {"agree": 1, "disagree": 0}, "mean_difference": -0.12, "mean_absolute_difference_as_percent_of_the_mean_size": 12.1, "mean_absolute_difference_in_changes_between_members_as_percent_of_their_mean_size": 30.2}, "ωB97M-V against r²SCAN+rVV10": {"on_each_member's_sign": {"agree": 2, "disagree": 0}, "on_each_pair's_order": {"agree": 1, "disagree": 0}, "mean_difference": 0.105, "mean_absolute_difference_as_percent_of_the_mean_size": 16.6, "mean_absolute_difference_in_changes_between_members_as_percent_of_their_mean_size": 62.3}, "RPBE against r²SCAN+rVV10": {"on_each_member's_sign": {"agree": 2, "disagree": 0}, "on_each_pair's_order": {"agree": 1, "disagree": 0}, "mean_difference": 0.055, "mean_absolute_difference_as_percent_of_the_mean_size": 8.5, "mean_absolute_difference_in_changes_between_members_as_percent_of_their_mean_size": 32.1}}}, {"quantity": "the largest rise on the whole way from the reactants to the products, any desorption included, in eV", "methods_and_checks": ["Plane-wave PAW DFT on slabs in the DFT code, with no zero-point terms. A learned potential proposed the structures, r²SCAN+rVV10 converged them, and any other method is a single point on those. This sort of step missed our check against measurements. Against 4 measured apparent activation energies, of silanes with silica's OH and of water with Al–CH₃, with zero-point terms added, r²SCAN+rVV10 was off by 0.27 eV on average (31% of their mean size), and too low in 2. On the same structures the error was 0.26 eV (30%) in HSE06-D3(BJ), 0.28 eV (33%) in rev-vdW-DF2, 0.48 eV (56%) in RPBE. Of 5 differences over 0.3 eV between those cases, r²SCAN+rVV10 had the right sign in 3, and was off by 0.45 eV (55%) on average. One reference was measured in supercritical CO₂, and one is our slope through two measured rates. No barrier of a metal precursor, or on a nitride, was checked. As a rough test of energies, one molecule's ligand exchanges in r²SCAN+rVV10 released this share of a whole cycle's measured heat, which includes the film's condensation: 72% for Al₂O₃. RPBE has no dispersion term, so can put a state that dispersion binds, as it does a large adsorbed molecule, far too high. The methods' agreement is therefore also counted without it."], "members": [{"member": "Cp", "note": "Its own record lists a doubt. Its barrier is out of a deeper well, in which a ligand has passed to the surface.", "r²SCAN+rVV10": 1.26, "HSE06-D3(BJ)": 1.45, "rev-vdW-DF2": 1.06, "RPBE": 1.74, "ωB97M-V": 1.53}, {"member": "acac", "note": "Its own record lists a doubt.", "r²SCAN+rVV10": 1.75, "HSE06-D3(BJ)": 1.68, "rev-vdW-DF2": 1.34, "RPBE": 1.39, "ωB97M-V": 1.78}, {"member": "iPr-amd", "note": "No saddle was found, and the barrier is unknown."}], "agreement": {"margin": 0.03, "all methods but RPBE": {"on_each_member's_sign": {"agree": 2, "disagree": 0}, "on_each_pair's_order": {"agree": 1, "disagree": 0}}, "all methods": {"on_each_member's_sign": {"agree": 2, "disagree": 0}, "on_each_pair's_order": {"agree": 0, "disagree": 1}}, "HSE06-D3(BJ) against r²SCAN+rVV10": {"on_each_member's_sign": {"agree": 2, "disagree": 0}, "on_each_pair's_order": {"agree": 1, "disagree": 0}, "mean_difference": 0.06, "mean_absolute_difference_as_percent_of_the_mean_size": 8.6, "mean_absolute_difference_in_changes_between_members_as_percent_of_their_mean_size": 53.1}, "rev-vdW-DF2 against r²SCAN+rVV10": {"on_each_member's_sign": {"agree": 2, "disagree": 0}, "on_each_pair's_order": {"agree": 1, "disagree": 0}, "mean_difference": -0.305, "mean_absolute_difference_as_percent_of_the_mean_size": 20.3, "mean_absolute_difference_in_changes_between_members_as_percent_of_their_mean_size": 42.9}, "ωB97M-V against r²SCAN+rVV10": {"on_each_member's_sign": {"agree": 2, "disagree": 0}, "on_each_pair's_order": {"agree": 1, "disagree": 0}, "mean_difference": 0.15, "mean_absolute_difference_as_percent_of_the_mean_size": 10.0, "mean_absolute_difference_in_changes_between_members_as_percent_of_their_mean_size": 49.0}, "RPBE against r²SCAN+rVV10": {"on_each_member's_sign": {"agree": 2, "disagree": 0}, "on_each_pair's_order": {"agree": 0, "disagree": 1}, "mean_difference": 0.06, "mean_absolute_difference_as_percent_of_the_mean_size": 27.9, "mean_absolute_difference_in_changes_between_members_as_percent_of_their_mean_size": 171.4}}}, {"quantity": "the saddle's energy from the gas, in eV", "methods_and_checks": ["Plane-wave PAW DFT on slabs in the DFT code, with no zero-point terms. A learned potential proposed the structures, r²SCAN+rVV10 converged them, and any other method is a single point on those. This sort of step missed our check against measurements. Against 4 measured apparent activation energies, of silanes with silica's OH and of water with Al–CH₃, with zero-point terms added, r²SCAN+rVV10 was off by 0.27 eV on average (31% of their mean size), and too low in 2. On the same structures the error was 0.26 eV (30%) in HSE06-D3(BJ), 0.28 eV (33%) in rev-vdW-DF2, 0.48 eV (56%) in RPBE. Of 5 differences over 0.3 eV between those cases, r²SCAN+rVV10 had the right sign in 3, and was off by 0.45 eV (55%) on average. One reference was measured in supercritical CO₂, and one is our slope through two measured rates. No barrier of a metal precursor, or on a nitride, was checked. As a rough test of energies, one molecule's ligand exchanges in r²SCAN+rVV10 released this share of a whole cycle's measured heat, which includes the film's condensation: 72% for Al₂O₃. RPBE has no dispersion term, so can put a state that dispersion binds, as it does a large adsorbed molecule, far too high. The methods' agreement is therefore also counted without it."], "members": [{"member": "Cp", "note": "Its own record lists a doubt. Its barrier is out of a deeper well, in which a ligand has passed to the surface. Its saddle is very loose, or another motion's.", "r²SCAN+rVV10": 0.17, "HSE06-D3(BJ)": 0.11, "rev-vdW-DF2": 0.35, "RPBE": 1.74, "ωB97M-V": 0.4}, {"member": "acac", "note": "Its own record lists a doubt.", "r²SCAN+rVV10": -1.57, "HSE06-D3(BJ)": -1.91, "rev-vdW-DF2": -0.4, "RPBE": 1.29, "ωB97M-V": -1.98}, {"member": "iPr-amd", "note": "No saddle was found, and the barrier is unknown."}], "agreement": {"margin": 0.03, "all methods but RPBE": {"on_each_member's_sign": {"agree": 2, "disagree": 0}, "on_each_pair's_order": {"agree": 1, "disagree": 0}}, "all methods": {"on_each_member's_sign": {"agree": 1, "disagree": 1}, "on_each_pair's_order": {"agree": 1, "disagree": 0}}, "HSE06-D3(BJ) against r²SCAN+rVV10": {"on_each_member's_sign": {"agree": 2, "disagree": 0}, "on_each_pair's_order": {"agree": 1, "disagree": 0}, "mean_difference": -0.2, "mean_absolute_difference_as_percent_of_the_mean_size": 23.0, "mean_absolute_difference_in_changes_between_members_as_percent_of_their_mean_size": 16.1}, "rev-vdW-DF2 against r²SCAN+rVV10": {"on_each_member's_sign": {"agree": 2, "disagree": 0}, "on_each_pair's_order": {"agree": 1, "disagree": 0}, "mean_difference": 0.675, "mean_absolute_difference_as_percent_of_the_mean_size": 77.6, "mean_absolute_difference_in_changes_between_members_as_percent_of_their_mean_size": 56.9}, "ωB97M-V against r²SCAN+rVV10": {"on_each_member's_sign": {"agree": 2, "disagree": 0}, "on_each_pair's_order": {"agree": 1, "disagree": 0}, "mean_difference": -0.09, "mean_absolute_difference_as_percent_of_the_mean_size": 36.8, "mean_absolute_difference_in_changes_between_members_as_percent_of_their_mean_size": 36.8}, "RPBE against r²SCAN+rVV10": {"on_each_member's_sign": {"agree": 1, "disagree": 1}, "on_each_pair's_order": {"agree": 1, "disagree": 0}, "mean_difference": 2.22, "mean_absolute_difference_as_percent_of_the_mean_size": 254.6, "mean_absolute_difference_in_changes_between_members_as_percent_of_their_mean_size": 74.1}}}, {"quantity": "the adsorption energy, in eV", "methods_and_checks": ["Plane-wave PAW DFT on slabs in the DFT code, with no zero-point terms. A learned potential proposed the structures, r²SCAN+rVV10 converged them, and any other method is a single point on those. This sort of step missed our check against measurements. Against 4 measured apparent activation energies, of silanes with silica's OH and of water with Al–CH₃, with zero-point terms added, r²SCAN+rVV10 was off by 0.27 eV on average (31% of their mean size), and too low in 2. On the same structures the error was 0.26 eV (30%) in HSE06-D3(BJ), 0.28 eV (33%) in rev-vdW-DF2, 0.48 eV (56%) in RPBE. Of 5 differences over 0.3 eV between those cases, r²SCAN+rVV10 had the right sign in 3, and was off by 0.45 eV (55%) on average. One reference was measured in supercritical CO₂, and one is our slope through two measured rates. No barrier of a metal precursor, or on a nitride, was checked. As a rough test of energies, one molecule's ligand exchanges in r²SCAN+rVV10 released this share of a whole cycle's measured heat, which includes the film's condensation: 72% for Al₂O₃. RPBE has no dispersion term, so can put a state that dispersion binds, as it does a large adsorbed molecule, far too high. The methods' agreement is therefore also counted without it."], "members": [{"member": "Cp", "note": "Its own record lists a doubt. Its barrier is out of a deeper well, in which a ligand has passed to the surface.", "r²SCAN+rVV10": -0.92, "HSE06-D3(BJ)": -0.97, "rev-vdW-DF2": -0.71, "RPBE": 0.35, "ωB97M-V": -0.95}, {"member": "acac", "note": "Its own record lists a doubt.", "r²SCAN+rVV10": -2.3, "HSE06-D3(BJ)": -2.64, "rev-vdW-DF2": -1.09, "RPBE": 0.6, "ωB97M-V": -2.65}, {"member": "iPr-amd", "note": "Its own record lists a doubt.", "r²SCAN+rVV10": -1.99, "HSE06-D3(BJ)": -2.14, "rev-vdW-DF2": -1.32, "RPBE": 1.75, "ωB97M-V": -2.28}], "agreement": {"margin": 0.03, "all methods but RPBE": {"on_each_member's_sign": {"agree": 3, "disagree": 0}, "on_each_pair's_order": {"agree": 2, "disagree": 1}}, "all methods": {"on_each_member's_sign": {"agree": 0, "disagree": 3}, "on_each_pair's_order": {"agree": 0, "disagree": 3}}, "HSE06-D3(BJ) against r²SCAN+rVV10": {"on_each_member's_sign": {"agree": 3, "disagree": 0}, "on_each_pair's_order": {"agree": 3, "disagree": 0}, "mean_difference": -0.18, "mean_absolute_difference_as_percent_of_the_mean_size": 10.4, "mean_absolute_difference_in_changes_between_members_as_percent_of_their_mean_size": 21.0}, "rev-vdW-DF2 against r²SCAN+rVV10": {"on_each_member's_sign": {"agree": 3, "disagree": 0}, "on_each_pair's_order": {"agree": 2, "disagree": 1}, "mean_difference": 0.697, "mean_absolute_difference_as_percent_of_the_mean_size": 40.1, "mean_absolute_difference_in_changes_between_members_as_percent_of_their_mean_size": 72.5}, "ωB97M-V against r²SCAN+rVV10": {"on_each_member's_sign": {"agree": 3, "disagree": 0}, "on_each_pair's_order": {"agree": 3, "disagree": 0}, "mean_difference": -0.223, "mean_absolute_difference_as_percent_of_the_mean_size": 12.9, "mean_absolute_difference_in_changes_between_members_as_percent_of_their_mean_size": 23.2}, "RPBE against r²SCAN+rVV10": {"on_each_member's_sign": {"agree": 0, "disagree": 3}, "on_each_pair's_order": {"agree": 1, "disagree": 2}, "mean_difference": 2.64, "mean_absolute_difference_as_percent_of_the_mean_size": 151.8, "mean_absolute_difference_in_changes_between_members_as_percent_of_their_mean_size": 179.0}}}, {"quantity": "the reaction energy, in eV", "methods_and_checks": ["Plane-wave PAW DFT on slabs in the DFT code, with no zero-point terms. A learned potential proposed the structures, r²SCAN+rVV10 converged them, and any other method is a single point on those. This sort of step missed our check against measurements. Against 4 measured apparent activation energies, of silanes with silica's OH and of water with Al–CH₃, with zero-point terms added, r²SCAN+rVV10 was off by 0.27 eV on average (31% of their mean size), and too low in 2. On the same structures the error was 0.26 eV (30%) in HSE06-D3(BJ), 0.28 eV (33%) in rev-vdW-DF2, 0.48 eV (56%) in RPBE. Of 5 differences over 0.3 eV between those cases, r²SCAN+rVV10 had the right sign in 3, and was off by 0.45 eV (55%) on average. One reference was measured in supercritical CO₂, and one is our slope through two measured rates. No barrier of a metal precursor, or on a nitride, was checked. As a rough test of energies, one molecule's ligand exchanges in r²SCAN+rVV10 released this share of a whole cycle's measured heat, which includes the film's condensation: 72% for Al₂O₃. RPBE has no dispersion term, so can put a state that dispersion binds, as it does a large adsorbed molecule, far too high. The methods' agreement is therefore also counted without it."], "members": [{"member": "Cp", "note": "Its own record lists a doubt. Its barrier is out of a deeper well, in which a ligand has passed to the surface.", "r²SCAN+rVV10": -0.1, "HSE06-D3(BJ)": -0.1, "rev-vdW-DF2": -0.23, "RPBE": 0.54, "ωB97M-V": -0.03}, {"member": "acac", "note": "Its own record lists a doubt.", "r²SCAN+rVV10": -0.55, "HSE06-D3(BJ)": -0.95, "rev-vdW-DF2": 0.25, "RPBE": 0.7, "ωB97M-V": -0.86}, {"member": "iPr-amd", "note": "Its own record lists a doubt. In RPBE another of its products lies lower.", "r²SCAN+rVV10": -1.4, "HSE06-D3(BJ)": -1.44, "rev-vdW-DF2": -0.94, "RPBE": 0.5, "ωB97M-V": -1.48}], "agreement": {"margin": 0.03, "all methods but RPBE": {"on_each_member's_sign": {"agree": 1, "disagree": 1, "too_close_to_tell": 1}, "on_each_pair's_order": {"agree": 2, "disagree": 1}}, "all methods": {"on_each_member's_sign": {"agree": 0, "disagree": 3}, "on_each_pair's_order": {"agree": 2, "disagree": 1}}, "HSE06-D3(BJ) against r²SCAN+rVV10": {"on_each_member's_sign": {"agree": 3, "disagree": 0}, "on_each_pair's_order": {"agree": 3, "disagree": 0}, "mean_difference": -0.147, "mean_absolute_difference_as_percent_of_the_mean_size": 21.5, "mean_absolute_difference_in_changes_between_members_as_percent_of_their_mean_size": 30.8}, "rev-vdW-DF2 against r²SCAN+rVV10": {"on_each_member's_sign": {"agree": 2, "disagree": 1}, "on_each_pair's_order": {"agree": 2, "disagree": 1}, "mean_difference": 0.377, "mean_absolute_difference_as_percent_of_the_mean_size": 67.8, "mean_absolute_difference_in_changes_between_members_as_percent_of_their_mean_size": 71.5}, "ωB97M-V against r²SCAN+rVV10": {"on_each_member's_sign": {"agree": 2, "disagree": 0, "too_close_to_tell": 1}, "on_each_pair's_order": {"agree": 3, "disagree": 0}, "mean_difference": -0.107, "mean_absolute_difference_as_percent_of_the_mean_size": 22.4, "mean_absolute_difference_in_changes_between_members_as_percent_of_their_mean_size": 29.2}, "RPBE against r²SCAN+rVV10": {"on_each_member's_sign": {"agree": 0, "disagree": 3}, "on_each_pair's_order": {"agree": 2, "disagree": 1}, "mean_difference": 1.26, "mean_absolute_difference_as_percent_of_the_mean_size": 184.9, "mean_absolute_difference_in_changes_between_members_as_percent_of_their_mean_size": 96.9}}}]}